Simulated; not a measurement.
{"formula": "La4Ag3Au", "space_group": "Pmm2", "property": "Bader charges", "method": {"name": "r²SCAN, with Bader's analysis of the density", "program": "our DFT code", "known_error": "In our tests on over 100 crystals, our DFT code's and VASP's mean charges of an element differed by 0.01 e in the median, and by about 0.3 e at most, in perchlorates, where our DFT code's match a calculation with all the electrons."}, "notes": ["Sites are numbered by element in the order of the structure's list, and are given only where an element's atoms differ by 0.05 e or more.", "A Bader charge is not an oxidation state: in a salt it's usually smaller, and in an alloy it also counts how the atoms share the space.", "Our own script averages the atoms' charges, and gives any maximum of the density on a bond between two like atoms of a non-metal or metalloid to those atoms.", "Electrons between the atoms, as in an electride, count as an atom's unless the density has a maximum there.", "The values leave out spin–orbit coupling."], "caution": "The crystal's structure or ground state is in some doubt; see the notes after the results.", "values": {"mean_charges_e": {"La": 1.35, "Ag": -1.26, "Au": -1.61}, "charges_of_unlike_sites_e": {"La1": 1.41, "La2": 1.35, "La3": 1.31, "La4": 1.34, "Ag1": -1.29, "Ag2": -1.28, "Ag3": -1.21}, "mean_basin_volumes_Å3": {"La": 25.8, "Ag": 30.6, "Au": 32.8}}, "structure": {"cell": {"a": 4.006, "b": 4.901, "c": 11.605}, "sites": [["La", "1a", 0, 0, 0], ["La", "1b", 0, 0.5, 0.2687], ["La", "1c", 0.5, 0, 0.4984], ["La", "1d", 0.5, 0.5, 0.7773], ["Ag", "1a", 0, 0, 0.7147], ["Ag", "1b", 0, 0.5, 0.5591], ["Ag", "1c", 0.5, 0, 0.2162], ["Au", "1d", 0.5, 0.5, 0.0536]], "relaxed_in": "r²SCAN", "starting_structure": "a calculated one from the Alexandria database"}, "ground_state": {"method": "r²SCAN", "program": "our DFT code", "energy_above_hull_meV_per_atom": 9, "magnetic_order": "none"}, "notes_on_the_results": {"notes": ["The remaining notes are on the crystal's structure and ground state.", "Another structure of this formula, one from OQMD in space group Pm, lies 9 meV per atom below the crystal."]}, "run_times": {"this_property": ["Our DFT code, r²SCAN single point with Bader charges (8 atoms, 378 k-points): 1.8 min on 4 vCPUs (Intel Xeon)."]}}